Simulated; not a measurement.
{"formula": "Ti5IrPt4", "space_group": "P4/mmm", "property": "Bader charges", "method": {"name": "r²SCAN, with Bader's analysis of the density", "program": "our DFT code", "known_error": "In our tests on over 100 crystals, our DFT code's and VASP's mean charges of an element differed by 0.01 e in the median, and by about 0.3 e at most, in perchlorates, where our DFT code's match a calculation with all the electrons."}, "notes": ["A Bader charge is not an oxidation state: in a salt it's usually smaller, and in an alloy it also counts how the atoms share the space.", "Our own script averages the atoms' charges, and gives any maximum of the density on a bond between two like atoms of a non-metal or metalloid to those atoms.", "Electrons between the atoms, as in an electride, count as an atom's unless the density has a maximum there.", "The values leave out spin–orbit coupling.", "The remaining notes are on the crystal's structure and ground state.", "r²SCAN can give a metal moments that are too large, or that the real one lacks, and can choose the wrong order."], "caution": "The crystal's structure or ground state is in some doubt; see the notes after the results.", "structure": {"cell": {"a": 2.835, "c": 19.022}, "sites": [["Ti", "1a", 0, 0, 0], ["Ti", "2g", 0, 0, 0.2026], ["Ti", "2g", 0, 0, 0.406], ["Ir", "1d", 0.5, 0.5, 0.5], ["Pt", "2h", 0.5, 0.5, 0.1017], ["Pt", "2h", 0.5, 0.5, 0.3039]], "relaxed_in": "r²SCAN", "starting_structure": "a calculated one from the Alexandria database"}, "values": {"mean_charges_e": {"Ti": 1.43, "Ir": -1.56, "Pt": -1.4}, "mean_basin_volumes_Å3": {"Ti": 9.6, "Ir": 20.3, "Pt": 21.1}}, "ground_state": {"method": "r²SCAN", "program": "our DFT code", "energy_above_hull_meV_per_atom": 23, "magnetic_order": "antiferromagnetic", "kind_of_order_is_decided_in_this_method": false}, "notes_on_the_results": {"notes": ["The remaining notes are on the crystal's structure and ground state.", "The magnetic order is undecided, since the lowest states are too close to rank with confidence."]}, "run_times": {"this_property": ["Our DFT code, r²SCAN single point with Bader charges (20 atoms, 288 k-points, spin-polarised): 61 s on 16 vCPUs (AMD EPYC)."]}}